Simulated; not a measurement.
{"formula": "TiO2", "space_group": "P4_2/mnm", "property": "the elastic constants, and the bulk, shear and Young's moduli", "method": {"name": "small strains, starting from the crystal as relaxed in AM05", "program": "VASP 6.6.1", "run_in": "AM05", "as_run": ["VASP strained the relaxed crystal, in AM05."], "in_general": "The cell is strained slightly along each independent direction, its atoms are relaxed, and the elastic constants are read from the stresses, in the ground state's own method and magnetic order. The moduli are Hill's means for a dense polycrystal at 0 K. They say how a perfect crystal gives at first, and nothing of when it yields or breaks. Our DFT code, VASP or ABINIT gives the forces and stresses, and our own scripts fit the constants to them. Outside our DFT code they also relax the atoms, and they correct VASP's stress for its cutoff."}, "notes": ["VASP strained the relaxed crystal, in AM05."], "structure": {"cell": {"a": 4.598, "c": 2.937}, "sites": [["Ti", "2a", 0, 0, 0], ["O", "4f", 0.3047, 0.3047, 0]], "relaxed_in": "AM05", "starting_structure": "a measured one from the Crystallography Open Database"}, "values": {"bulk_modulus_in_GPa": 221, "shear_modulus_in_GPa": 112, "Young's_modulus_in_GPa": 287}, "notes_on_the_results": {"notes": ["Elastic constants in GPa (atoms relaxed under strains of about 1%, x along a and y in the plane of a and b): C₁₁ = 270, C₁₂ = 185, C₁₃ = 158, C₃₃ = 496, C₄₄ = 119, C₆₆ = 225.", "A polycrystal, by Hill's mean: bulk modulus 221 GPa, shear modulus 112 GPa, Young's modulus 287 GPa, Poisson's ratio 0.28."]}, "run_times": {"this_calculation": ["The learned potential PET-OMat, finite-difference Hessian to precondition DFT's relaxation, 5 runs (6 atoms): 8 to 9 s each on 4 vCPUs (AMD EPYC), summing to 44 s.", "VASP, AM05 relaxation in a fixed cell for the elastic constants, 5 runs (6 atoms, 300 k-points): from 38 s (2 steps) to 1.9 min (4 steps) on 16 vCPUs (AMD EPYC), summing to 6.2 min.", "Together these used 1.7 vCPU-hours."]}}